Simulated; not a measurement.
{"formula": "Cs3AuSe2", "space_group": "R-3c", "property": "relaxed structure and formation energy", "method": {"name": "r²SCAN+rVV10", "program": "dft"}, "notes": ["A learned potential took the relaxation's first steps, and DFT finished it. No distortion of lower symmetry was looked for, except any that an order of spins or orbitals brings, so the crystal may be unstable against one.", "The values with spin–orbit coupling rest on a further run, with no atom moved. All the others leave it out.", "The hull is built from a list of measured and predicted phases of these elements, in the same method. Most of those were relaxed by a learned potential and then loosely by DFT, which in a few left the potential's cell as it was.", "In our tests the cohesive energies of 22 transition metals missed by 0.4 eV per atom on average, and a compound carries its elements' errors in proportion.", "The formation energy is relative to bcc Cs, fcc Au and trigonal Se.", "Our list of phases has no other structure of this formula, so none was compared.", "The gap in r²SCAN+rVV10 is typically 20 to 30% too narrow, by our tests.", "With spin–orbit coupling a gap in r²SCAN+rVV10 is usually too narrow, so it needn't be nearer the real one than the gap without."], "structure": {"cell": {"a": 9.743, "c": 18.889}, "sites": [["Cs", "18e", 0.2891, 0, 0.25], ["Au", "6b", 0, 0, 0], ["Se", "12c", 0, 0, 0.1287]], "relaxed_in": "r²SCAN+rVV10", "before_relaxation": {"source": "a calculated one, made by putting other elements into a structure from the Materials Project or the Crystallography Open Database and relaxing it with the learned potential PET-OMat", "space_group": "R-3c", "cell": {"a": 9.931, "c": 19.422}, "sites": [["Cs", "18e", 0.2894, 0, 0.25], ["Au", "6b", 0, 0, 0], ["Se", "12c", 0, 0, 0.1267]]}}, "values": {"formation_energy_eV_per_atom": -1.123, "energy_above_hull_meV_per_atom": 0, "cohesive_energy_eV_per_atom": 3.05, "band_gap_eV": 2.26, "gap_is_direct": true, "least_direct_gap_eV": 2.26, "density_g_per_cm3": 4.84, "volume_Å3_per_atom": 43.13, "magnetic_order": "none", "formation_energy_with_spin_orbit_eV_per_atom": -1.118, "band_gap_with_spin_orbit_eV": 2.13, "least_direct_gap_with_spin_orbit_eV": 2.13, "dimensions_of_bonding": 3, "is_polar": false, "nearest_neighbours_Å": {"Au–Se": 2.43, "Cs–Se": 3.59}, "neighbours": {"Cs": "4 Se (2 at 3.59 and 2 at 3.63 Å) [CsSe₄, with angles of 78, 107, 110 and 127°]", "Au": "2 Se at 2.43 Å (180° apart)", "Se": "1 Au at 2.43 Å and 6 Cs (3 at 3.59 and 3 at 3.63 Å)"}, "shortest_distances_of_other_pairs_Å": {"Cs–Au": 3.82}, "lowest_mixture_of_other_formulas": [{"formula": "Cs2Se", "space_group": "Pnma", "share_of_atoms": 0.5, "formation_energy_eV_per_atom": -1.319, "structure_is_from": "the Materials Project"}, {"formula": "CsAuSe", "space_group": "Cmcm", "share_of_atoms": 0.5, "formation_energy_eV_per_atom": -0.857, "structure_is_from": "the Materials Project"}], "energy_above_that_mixture_meV_per_atom": -35}, "notes_on_the_results": {"notes": ["The relaxed crystal is itself among the listed phases, one built by analogy with a form of K₃AuSe₂.", "No moments survive from a start with parallel spins.", "The band gap is direct, at Γ."], "on_the_method": {"known_error": "On compounds with a large volume per atom in our tests, it missed measured formation enthalpies by 0.06 eV per atom and volumes by 1.7% on average. Its competing phases and elements may have used any of our builds. Put on one zero, their energies agreed within 0.13 meV per atom in nine of ten, but about one magnetic run in fifty ended in another state."}}, "run_times": {"relaxation_and_ground_state": ["r²SCAN+rVV10 single point, 2 runs (12 atoms, 3×3×3 k-mesh): 16 s (spin-polarised) and 17 s on 4 vCPUs (Intel Xeon).", "r²SCAN+rVV10 relaxation, 2 runs (12 atoms): 11 s (80 k-points, 2 steps) and 13 s (3×3×3 k-mesh, 7 steps) on 16 vCPUs (Intel Xeon).", "r²SCAN+rVV10 single point with band energies (12 atoms, 3×3×3 k-mesh, bands at 35 k-points): 11 s on 16 vCPUs (Intel Xeon).", "r²SCAN+rVV10 single point with band energies (12 atoms, 3×3×3 k-mesh, bands at 3 k-points): 20 s on 4 vCPUs (Intel Xeon).", "r²SCAN+rVV10+SOC single point with band energies, 2 runs (12 atoms, 3×3×3 k-mesh): 7 s (with a search for the band edges over many further k-points) and 18 s (bands at 8 k-points) on 16 vCPUs.", "Together these used 20 vCPU-minutes."]}}